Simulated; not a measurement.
{"formula": "Ca4As2S", "space_group": "I-42d", "property": "refractive index and optical absorption", "method": {"name": "r²SCAN by independent particles, moved to HSE06's gap, without excitons, local fields, phonons or spin–orbit coupling", "program": "dft", "known_error": "In our tests on 54 crystals with direct gaps over 1.2 eV, it missed the refractive index measured below the gap by 3% on average, while Abbe numbers were about a quarter too high, and absorption near the edge was often only half the measured."}, "notes": ["The onsets share the error of HSE06's gap. In our tests on 150 semiconductors to which it gave 1 to 4 eV, HSE06 missed the measured gap by 0.3 eV on average, and was up to about 1 eV too narrow in ionic ones.", "The remaining notes are on the crystal's structure and ground state.", "The gap in r²SCAN is typically 20 to 30% too narrow, by our tests."], "caution": "Some of these results are doubtful; see the notes after them.", "structure": {"cell": {"a": 8.803, "c": 8.877}, "sites": [["Ca", "16e", 0.0694, 0.1849, 0.3102], ["As", "8d", 0.3679, 0.25, 0.125], ["S", "4a", 0, 0, 0]], "relaxed_in": "r²SCAN", "starting_structure": "a calculated one from the Alexandria database"}, "values": {"refractive_index_at_long_wavelengths": 2.67, "electronic_permittivity": 7.13, "refractive_index_at_589_nm": 3.03, "refractive_index_at_589_nm_by_polarisation": {"across c": 3.0, "along c": 3.09}, "birefringence_at_long_wavelengths": 0.046, "birefringence_at_589_nm": 0.089, "abbe_number": null, "onset_of_direct_absorption_at_1_per_μm_eV": 2.5, "onset_above_band_gap_eV": 0.13, "onset_of_direct_absorption_at_10_per_μm_eV": 2.79, "direct_absorption_at_589_nm_per_μm": 0, "efficiency_of_an_ideal_solar_cell_0.5_μm_thick_by_direct_absorption_percent": 12.0}, "ground_state": {"method": "r²SCAN", "program": "dft", "energy_above_hull_meV_per_atom": 17, "magnetic_order": "none"}, "notes_on_the_results": {"notes": ["Every transition is moved up by 0.35 eV, which makes the least direct gap 2.37 eV, as in HSE06. That is also its band gap.", "The transition across r²SCAN's least direct gap, at Γ, is forbidden or nearly so: its Kane energy 2|p|²/m is under 0.01 eV. The first transition at that point whose mean Kane energy is 1 eV or more lies 0.11 eV higher.", "Some polarisation reaches 1 per μm at 2.49 eV, and at 2.57 eV all of them do, a spread of 0.09 eV. By axis, it is first reached at 2.49 eV across c and 2.57 eV along c.", "Up to 9 eV, the mean ε₂, smoothed, has peaks of 11 at 3.5 eV and 9.0 at 5.8 eV.", "The mean index rises by 0.5083 from 656 to 486 nm, for an Abbe number of 4.0, which doesn't count, since the crystal absorbs at or near those wavelengths.", "Sunlight (AM1.5G) offers 8.0 mA/cm² above the band gap of 2.37 eV, of which a film 500 nm thick on a mirror, with no reflection at its front, absorbs 6.3. With only the radiative loss of a perfect absorber with that gap, a film's efficiency would be 12.0%.", "Spin–orbit coupling, which is left out, narrows the band gap by 0.07 eV, and may move the onsets by as much."]}, "run_times": {"this_property": ["HSE06 single point with band energies (14 atoms, 3×3×3 k-mesh, bands at 5 k-points): 44 s on 16 vCPUs (AMD EPYC).", "r²SCAN single point with independent-particle optics, 2 runs (14 atoms, 4×4×4 k-mesh): 24 s (1 k-point for the optics, 65 empty bands) and 5.4 min (104 empty bands) on 4 vCPUs (AMD EPYC).", "Together these used 35 vCPU-minutes."]}}